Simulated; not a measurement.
{"fragment": "Al(C2H5)3", "formula": "AlC6H15", "covered_by": "Cl*, 12 in the cell, or 8.8 a nm²", "face": "γ-TiAl(110)", "about": "Part of a network of reactions for the thermal atomic layer deposition of TiAl on itself. The slab was cut from the crystal at rev-vdW-DF2's lattice (a = 2.808, c = 4.064 Å), and is 8.4 Å thick, with its lowest 57% of atoms held and Al outermost. Its indices are those of the usual four-atom cell, whose a is √2 times that one. In rev-vdW-DF2 it had the lowest surface energy, by only 1 to 3%, of 8 endings of 5 low-index faces that aren't polar, each in its smallest cell, at chemical potentials midway between those of the film's equilibria with its two neighbouring solids. In rev-vdW-DF2's tests of this slab with Cl, CO and an adatom, a finer k-mesh than the energies' moved an energy of adsorption by up to 0.02 eV (1.3%), a wider cell (where the site was the same) by 0.02 eV (1.4%), and more held layers by 0.09 eV (6.0%), where the percentages are of those energies' mean size. The film is taken to be this form of the crystal, though it may grow in another, or be amorphous. The clean slab has no moment in rev-vdW-DF2, but r²SCAN+rVV10 has a magnetic state that is 5 meV an atom lower, which isn't used.", "method": "Plane-wave PAW DFT in our DFT code. rev-vdW-DF2 made the structures and vibrations, from starts that learned potentials proposed, and r²SCAN+rVV10, optB88-vdW and RPBE are single points on those structures. optB88-vdW is close kin to rev-vdW-DF2, so their agreement shows little. RPBE has no dispersion, so it binds large fragments too weakly, to the slab and to each other. A star marks what is adsorbed. Energies are electronic, with no zero-point energy unless they say so. PET-MAD ran with D3 dispersion. The slab is Al48Ti36, with its lowest 48 atoms held, in a cell of 1.37 nm² by 30 Å, with a dipole correction. Its k-mesh is 2×2 shifted for structures and 3×3 for energies, which are extrapolated from a Gaussian smearing of 0.2 eV. Each energy had a search for lower electronic states. rev-vdW-DF2's also tested for a magnet, and the other methods have spin only where it found one. In a bond or a structure the slab's atoms are marked (s) and the layer's (l), and z is from the slab's highest atom under the layer alone. Atoms count as bonded within 1.22 times the sum of their covalent radii plus 0.1 Å, and hollows of different stacking aren't told apart. Wavenumbers are with the slab held still, so by the reduced mass the stretch of a bond to one of its atoms is too low, by up to about half where that atom is much the lighter. The layer is held still too, so the stretch of a heavy atom's bond to one of its light atoms can be several times too low. The layer's copies are spectators, and whatever the equation names is added to them. Every structure has that same count, which stay whole on the slab but are arranged anew, and its energy is taken against the layer alone, as its own search arranged it, which needn't be the lowest way. What is added can squeeze the spectators into the rest of a small cell, which can cost more than on a wide face at this coverage. Only a metal atom that is added, bare or in a complex, may bond to spectators, and not if one of its ligands is their like. Any other bond to one counts as another species, and so as another step. Whether such a layer would form, or last at a process's temperature, isn't tested here.", "the_layer_alone_in_rev-vdW-DF2": {"copies_by_their_bonds": {"Cl to 2 Al": 4, "Cl to 1 Al": 4, "Cl to 1 Al and 2 Ti": 2, "Cl to 2 Al and 2 Ti": 2}, "it_rebuilds_the_face": "It moves atoms of the slab by up to about 1.4 Å."}, "known_errors": ["Against 9 binding energies of H, O and small molecules on Ru, Rh and Ir, derived from measurements, the mean absolute error was 0.33 eV (29% of the mean size) in rev-vdW-DF2, 0.49 (43%) in r²SCAN+rVV10, 0.33 (29%) in optB88-vdW and 0.29 (25%) in RPBE. In rev-vdW-DF2, all of them were too strong. RPBE's error is mostly that of NH₃ and two alkanes, which it binds too weakly or not at all. In rev-vdW-DF2, 7 differences between them of over 0.2 eV (0.61 on average) were 25% off, and 100% had the right sign. So rev-vdW-DF2 missed our pass mark (0.2 eV and 25%, with differences under 50% off and 85% right in sign). Trends between faces are barely tested. No measured case had a halogen, a precursor or a large ligand, or was on Mo or a compound.", "In all 26 whole reactions that were checked against tabulated enthalpies (of metal halides, carbonyls and RuO₄), all four methods put the way from the gaseous precursor to the film too far uphill, by a mean 1.6 to 1.9 eV a molecule (47% to 57% of the mean size). Their spread doesn't show this error, and how it's shared among the steps is unknown.", "That check is of clean faces. Among spectators only two values were checked, water's binding among O on Ru and CO's barrier to burning among O on Rh (with 0.44 of a layer, against the measured 0.5), and the mean absolute error was 0.18 eV (20% of the mean size) in rev-vdW-DF2, 0.33 (37%) in r²SCAN+rVV10, 0.18 (21%) in optB88-vdW and 0.27 (30%) in RPBE. These are too few for a pass.", "A lower arrangement may exist. A fragment that is no step's reactant has seldom had such a start.", "Of 161 random states and tops on covered faces, a search twice as long from another seed found one lower by over 0.1 eV for 29 (18%), by 1.12 eV at most, and only a higher one for 25. It found one for 1 of the 2 that had none.", "In 14 random cases with no spin in the narrower cells, VASP's r²SCAN+rVV10 gave the saddles' heights over their two ends within 0.008 eV of this program's on average (1.0% of their mean size), and 0.04 eV at worst."], "search": "The learned potential PET-MAD relaxed 112 starts, and then 96 changes to the lowest. The starts brought the free molecule down onto the layer or into a hole in it, or took its poses from the clean face, so a lower form may lie behind a barrier. Some were set aside, as one of the slab's atoms left its site (27 starts); it broke up (2 starts). Another learned potential relaxed the lowest again. DFT relaxed 6 of the proposed structures.", "reaction": "Al(C2H5)3(g) → Al(C2H5)3*", "its_energy_eV": {"covered": {"r²SCAN+rVV10": -0.71, "optB88-vdW": -0.86, "RPBE": 0.47, "signs": "differ, but only by RPBE's"}, "clean": {"rev-vdW-DF2": -1.15, "r²SCAN+rVV10": -1.34, "optB88-vdW": -1.14, "RPBE": 0.12}}, "rise_from_the_clean_face_eV": {"r²SCAN+rVV10": 0.62, "optB88-vdW": 0.27, "RPBE": 0.35, "signs": "agree"}, "in_rev-vdW-DF2": {"bonded": "it lies clear of the slab; Al to a spectator's Cl", "bonded_on_the_clean_face": "Al to 2 Al and 1 Ti; C to 1 Al (×2)", "bonds_to_the_slab_Å": "none, and the nearest contact is 2.85 Å", "own_bonds_Å": {"Al1–C2": 1.99, "C2–C5": 1.54, "Al1–C9": 1.98, "C9–C12": 1.54, "Al1–C16": 2.0, "C16–C19": 1.54}, "bader_charge_e": 0.02, "bader_charges_e": {"Al1": 2.25, "C2": -0.64, "C5": 0.03, "C9": -0.66, "C12": 0.04, "C16": -0.63, "C19": 0.03}, "work_function_eV": {"the_layer_alone": 5.18, "with_it": 5.28}, "wavenumbers_cm-1": "29 36 45 59 63 74 82 84 101 108 141 174 182 204 212 253 276 317 471 563 573 585 631 668 874 892 898 919 929 935 974 978 990 1147 1157 1177 1208 1211 1215 1360 1363 1366 1379 1387 1394 1440 1445 1446 1454 1457 1458 2790 2853 2890 2916 2916 2920 2923 2926 2931 2962 2969 2972 2977 2985 2987", "to_the_nearest_spectators_Å": ["Al1–Cl(l) 2.61", "H8–Cl(l) 2.85", "H18–Cl(l) 2.90"], "structure_Å": "Al1 0.00 0.00 3.75; C2 -1.22 1.46 3.18; H3 -2.19 1.00 2.94; H4 -0.86 1.93 2.24; C5 -1.42 2.54 4.26; H6 -1.71 2.09 5.23; H7 -0.50 3.12 4.44; H8 -2.21 3.26 4.01; C9 -0.61 -1.26 5.15; H10 -0.01 -2.19 5.07; H11 -0.31 -0.82 6.12; C12 -2.11 -1.59 5.16; H13 -2.41 -2.11 4.24; H14 -2.38 -2.24 6.00; H15 -2.73 -0.68 5.24; C16 1.96 0.09 3.39; H17 2.40 -0.92 3.52; H18 2.15 0.35 2.33; C19 2.73 1.07 4.30; H20 2.65 0.77 5.35; H21 3.80 1.12 4.05; H22 2.33 2.10 4.22; Cl(l) -0.56 -1.43 1.63; Cl(l) -1.96 4.65 1.54; Cl(l) 1.83 3.11 1.53"}, "notes": ["Al(C2H5)3* is bound differently on the clean face (Al to 2 Al and 1 Ti; C to 1 Al (×2)), so the two faces' values are of unlike states."], "doubts": ["Some of these results are doubtful; see the notes after them."], "notes_on_the_results": {"doubts": ["Al(C2H5)3*, with the layer, moves an atom of the slab by about 1.84 Å, so it doesn't simply lie on the face as that was cut.", "In rev-vdW-DF2 1 of 6 starts of Al(C2H5)3* didn't stay as they were. The lowest of those moved an atom of the surface by 2.2 Å, 0.26 eV below the given state, which may be short-lived.", "In rev-vdW-DF2 2 of 5 starts of Al(C2H5)3* on the clean face didn't stay as they were. The lowest of those became Al(C2H5)* + 2 C2H5*, 0.29 eV below the given state, which may be short-lived.", "On PET-MAD 59 of 112 starts of Al(C2H5)3* on the clean face broke up, so it may split as it lands. Its state is only the lowest that stayed whole.", "The layer itself may not last. In rev-vdW-DF2 a structure of it in which one of the slab's atoms left its site lay 0.17 eV lower, and was set aside."]}, "run_times": ["a search for a fragment's layers with the learned potential PET-MAD (108 atoms): 5,760 s on 16 vCPUs (AMD EPYC).", "anneals by molecular dynamics, and relaxations with a learned potential, and not DFT (96 atoms): 136 s on one shared H100.", "relaxations with a learned potential, and not DFT, 2 runs (96 to 118 atoms): 2 s each on one shared H100.", "rev-vdW-DF2 relaxation of a slab in our DFT code, 11 runs (96 to 118 atoms): 104 to 591 s each on 16 vCPUs (AMD EPYC, Intel Xeon).", "rev-vdW-DF2 single point on a slab in our DFT code, with a search for lower electronic states, 9 runs (96 to 118 atoms): 36 to 580 s each on 16 vCPUs (AMD EPYC, Intel Xeon).", "a search for a fragment's poses with the learned potential PET-MAD (106 atoms): 2,260 s on 16 vCPUs (AMD EPYC).", "a search for a fragment's poses among spectators with the learned potential PET-MAD (118 atoms): 2,576 s on 16 vCPUs (Intel Xeon).", "r²SCAN+rVV10 single point on a slab in our DFT code, with a search for lower electronic states, 5 runs (96 to 118 atoms): 172 to 523 s each on 16 vCPUs (AMD EPYC, Intel Xeon).", "optB88-vdW single point on a slab in our DFT code, with a search for lower electronic states, 5 runs (96 to 118 atoms): 58 to 126 s each on 16 vCPUs (AMD EPYC, Intel Xeon).", "RPBE single point on a slab in our DFT code, with a search for lower electronic states, 5 runs (96 to 118 atoms): 44 to 110 s each on 16 vCPUs (AMD EPYC, Intel Xeon).", "rev-vdW-DF2 force constants of an adsorbate by finite differences in our DFT code, 4 runs (118 atoms): 443 to 2,202 s each on 16 vCPUs (AMD EPYC, Intel Xeon).", "rev-vdW-DF2 relaxation with a molecule's height held in our DFT code, with the learned potential PET-MAD choosing the steps (118 atoms): 270 s on 16 vCPUs (AMD EPYC)."]}